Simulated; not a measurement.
{"title": "Infrared bands before and after a step. Later ligand exchange, on amorphous SiO₂ with 4.1 OH per nm²: first MoCl₅ binds at O–H and loses Cl as HCl; then the grafted group loses Cl as HCl to another O–H; and in this step the grafted group loses Cl as HCl to another O–H", "sort": "later ligand exchange", "process": "Steps of this sort occur in a precursor's half-cycle of atomic layer deposition. These molecules and this surface are one of many combinations that were calculated for comparison, and need not be a working process.", "equation": "O–H* + (O)₂MoCl₃* → (O)₃MoCl₂* + HCl", "notation": "A star marks what is bound to the surface. The atoms before a grafted atom count the surface's hydrogens that its ligands have taken, and it may be bonded to more.", "surface": "amorphous SiO₂ with 4.1 OH per nm², carrying the product of O–H* + MoCl₅ → O–MoCl₄* + HCl, and then of O–H* + O–MoCl₄* → (O)₂MoCl₃* + HCl. Its Mo atom is bonded to two O of the face's own", "molecules": ["MoCl₅, molybdenum pentachloride", "HCl, hydrogen chloride"], "series": [{"series": "on several surfaces: first MoCl₅ binds at X–H and loses Cl as HCl; then the grafted group loses Cl as HCl to another X–H; and in this step the grafted group loses Cl as HCl to another X–H", "what_changes": "the surface", "here": "amorphous SiO₂ with 4.1 OH per nm²"}, {"series": "on amorphous SiO₂ with 4.1 OH per nm²: first MCl₅ binds at O–H and loses Cl as HCl; then the grafted group loses Cl as HCl to another O–H; and in this step the grafted group loses Cl as HCl to another O–H", "what_changes": "the central atom M", "here": "Mo"}, {"series": "on amorphous SiO₂ with 4.1 OH per nm²: MoCl₅ loses one Cl after another, the first as it arrives from the gas", "what_changes": "the number of ligands already lost", "here": 2}], "method": {"structures": "The slab was cut from a glass that the learned potential PET-MAD-S 1.6 quenched from the melt, and that r²SCAN+rVV10 relaxed to zero stress. Its lower part is held, and the cut bonds there are capped with H or OH. That potential chose which silanols to condense, and annealed the top, and r²SCAN+rVV10 then chose among several forms. This is one patch of 1.5 nm² of one glass, whose sites differ from each other and from other patches'. It has strained small rings, and hollows about 5 Å deep. The first exchange was kept to silanols with another Si's within 3.2 Å, so that a second is in reach. A learned potential (or in a few steps a rule) proposed the step's product, and r²SCAN+rVV10 in our DFT code relaxed it and the surface before the step. Lower forms may exist. The periodic cell is 12.05 by 12.04 Å at 91°, with about 10 Å of vacuum along z. For this record each method relaxed all but the 34 held atoms again, in that same cell, by our quasi-Newton optimiser on VASP's forces, to 0.015 eV/Å unless a doubt says otherwise.", "dft": "Plane-wave PAW DFT in VASP 6.6.1, with a cutoff of 520 eV, the Γ point alone, Gaussian smearing of 0.01 eV, a dipole correction, and no spin unless a note says so. A value is r²SCAN+rVV10's unless it names another method.", "vibrations": "Each method's force constants are from central differences of its forces, at ±0.03 Å, or ±0.015 Å for an H on C, N, O, F or another H. Only the atoms whose positions are listed move: the added and the reacting groups, some other groups whose bond to H the step stretches, shortens or turns, and some of the atoms that hold them. The others are held in place, and atoms that a translation of the slab relates share their constants.", "bands": "A band gathers nearby modes with one assignment, and gives their summed intensity and their mean wavenumber, weighted by the intensities of r²SCAN+rVV10's modes. Another method's modes, and those with every moving H replaced by D, are matched by overlap, and left out where that is poor. Modes under 300 cm⁻¹ aren't given, nor the slab's own, nor most that are dark because like groups move out of phase. A band's coupling is the kinetic energy that the held neighbours would have as free masses, as a share of its own. It's stated from 4%, where the band is less sure, and the band is left out from 8%, or from 30% for a ligand's own motion. Some that are given still lie among the slab's own phonons, and would mix with them.", "assignments": "Our code makes the assignments, by each bond's share of the potential energy and the bends' kinetic energies. Shares are rough for bends, and for bonds in a ring or a bridge, so a name with a share under half is unsure too. “On” lists a group's bonded neighbours, and a dash says nothing of a bond's order. Symmetric and antisymmetric compare a bridge's bonds to like atoms, and otherwise the like bonds of the atom that is named first. A skeletal bend changes the directions of the named atom's bonds to heavy atoms. Its share is scaled down above 1100 cm⁻¹, where such motion is mostly recoil. A group is called hydrogen-bonded if its H points towards a C, N, O or F within 2.2 Å, and weakly so within 2.6 Å. Those limits are 2.3 and 2.9 Å for a heavier chalcogen or halogen, and 1.8 and 2.05 Å for a hydride. A force constant is the Cartesian one between the bond's two atoms, along the bond, and not a valence one.", "intensities": "An intensity is the usual double-harmonic one, per mole of cells, for only the named directions of the field. The normal one is from the slope of the whole cell's dipole, so it includes the slab's screening, and is that for a field in the vacuum. That slope is found from the forces in fields of ±0.1 V/Å in PBEsol, and otherwise from the displacements. No in-plane one is given for a structure with spin, a gap under 0.5 eV or Born charges that failed our checks, where a band that looks weak may be strong for a field along the surface.", "anharmonicity": "“With anharmonicity” is an estimate for stretches of H, which takes each bond as a Morse oscillator whose exponent is from DFT's forces at ±0.06 Å, with one exponent for all of a carbon's H. It's rough for hydrogen-bonded groups."}, "known_errors": ["Against 27 measured bands of groups on oxides and nitrides, mostly as powders or films, r²SCAN+rVV10's wavenumbers (with anharmonicity for stretches of H, and otherwise harmonic) are a median 1.5% off, or 27 cm⁻¹, with 11 too high. 25 are within 6%, and the worst is 9% off. Of 24 differences of 20 cm⁻¹ or more between like bands, 19 have the right sign, and their median error is 60%. 2 more measured bands couldn't be matched with a calculated one. 1 hadn't finished, and couldn't turn the verdict. That missed our marks, which were a median of 2.5%, nine in ten within 6%, four signs in five, and differences to 50%.", "Intensities weren't checked on surfaces. In 21 measured bands of 8 small gases, r²SCAN+rVV10's are a median 18% off, and lie between 0.7 and 1.6 times the measured ones, which are themselves unsure by 10 to 20%.", "On 10 structures, letting one more shell of atoms move moved the bands above 1200 cm⁻¹ by a median of under 0.1% (at most 0.9%), and moved or split the lower ones by a median 0.7% (at most 7.4%). The former's intensities of over 10 km/mol changed by a median of under 1% (at most 87%).", "On 10 structures, a cutoff of 800 eV with finer grids (or on a metal a finer k-mesh and semicore shells) moved the bands above 1200 cm⁻¹ by a median 0.4% (at most 0.9%), and moved or split the lower ones by a median 0.2% (at most 2.1%). The former's intensities of over 10 km/mol changed by a median 3% (at most 25%).", "Wavenumbers are unscaled, and are for this one structure at rest, with its periodic images moving in phase. Overtones, Fermi resonances, line widths, temperature, other conformers and sites, and coupling to groups that are held are all left out."], "doubts": ["Some of these results are doubtful; see the notes after them."], "before_the_step": {"moving_atoms": "MoSi₃H₂O₄Cl₃", "modes_given": "10 of 39", "bands": [{"assignment": "O–H stretch of weakly hydrogen-bonded OH on Si", "at": "O98", "modes": 1, "harmonic_per_cm": {"r²SCAN+rVV10": 3775, "rev-vdW-DF2": 3647, "PBEsol": 3438}, "with_anharmonicity_per_cm": 3586, "harmonic_with_D_per_cm": 2748, "bond_Å": {"r²SCAN+rVV10": 0.964, "rev-vdW-DF2": 0.975, "PBEsol": 0.987}, "force_constant_eV_per_Å2": 48.8, "hydrogen_bond": "2.78 Å from H to Cl"}, {"assignment": "O–H stretch of hydrogen-bonded OH on Si", "at": "O95", "modes": 1, "harmonic_per_cm": {"r²SCAN+rVV10": 3620, "rev-vdW-DF2": 3461, "PBEsol": 3370}, "with_anharmonicity_per_cm": 3413, "harmonic_with_D_per_cm": 2636, "bond_Å": {"r²SCAN+rVV10": 0.972, "rev-vdW-DF2": 0.984, "PBEsol": 0.99}, "force_constant_eV_per_Å2": 44.5, "hydrogen_bond": "2.01 Å from H to O"}, {"assignment": "bend of OH on Si", "at": "O95", "share_percent": 79, "modes": 1, "harmonic_per_cm": {"r²SCAN+rVV10": 1038, "rev-vdW-DF2": 1024, "PBEsol": 1043}}, {"assignment": "Si–O stretch of O on Mo and Si", "at": "O94 O97", "share_percent": 64, "mixed_with": "symmetric Mo–O stretch of O on Mo and Si (31%)", "modes": 1, "harmonic_per_cm": {"r²SCAN+rVV10": 964, "rev-vdW-DF2": 929, "PBEsol": 939}, "harmonic_with_D_per_cm": 964, "bond_Å": {"r²SCAN+rVV10": 1.647, "rev-vdW-DF2": 1.66, "PBEsol": 1.659}, "force_constant_eV_per_Å2": 18.3}, {"assignment": "Si–O stretch of OH on Si", "at": "O95 O98", "share_percent": 63, "mixed_with": "bend of OH on Si (16%); motion of the slab's own bonds (16%)", "modes": 2, "harmonic_per_cm": {"r²SCAN+rVV10": 930, "rev-vdW-DF2": 899, "PBEsol": 916}, "range_per_cm": [928, 947], "harmonic_with_D_per_cm": 926, "bond_Å": {"r²SCAN+rVV10": 1.629, "rev-vdW-DF2": 1.643, "PBEsol": 1.637}, "force_constant_eV_per_Å2": 26.1}, {"assignment": "Si–O stretch of OH on Si", "at": "O98", "share_percent": 45, "mixed_with": "bend of OH on Si (35%); motion of the slab's own bonds (15%)", "modes": 1, "harmonic_per_cm": {"r²SCAN+rVV10": 878, "rev-vdW-DF2": 850, "PBEsol": 872}, "bond_Å": {"r²SCAN+rVV10": 1.63, "rev-vdW-DF2": 1.646, "PBEsol": 1.639}, "force_constant_eV_per_Å2": 26.2}, {"assignment": "Si–O stretch of O on Mo and Si", "at": "O94", "share_percent": 75, "coupling_percent": 4, "modes": 1, "harmonic_per_cm": {"r²SCAN+rVV10": 835, "rev-vdW-DF2": 805, "PBEsol": 813}, "harmonic_with_D_per_cm": 846, "bond_Å": {"r²SCAN+rVV10": 1.652, "rev-vdW-DF2": 1.664, "PBEsol": 1.662}, "force_constant_eV_per_Å2": 18.6}, {"assignment": "Mo–Cl stretch of Cl on Mo", "at": "Cl101", "coupling_percent": 14, "modes": 1, "harmonic_per_cm": {"r²SCAN+rVV10": 427, "rev-vdW-DF2": 414, "PBEsol": 423}, "harmonic_with_D_per_cm": 428, "bond_Å": {"r²SCAN+rVV10": 2.245, "rev-vdW-DF2": 2.253, "PBEsol": 2.237}, "force_constant_eV_per_Å2": 15.7}, {"assignment": "antisymmetric Mo–Cl stretch of Cl on Mo", "at": "Cl103", "coupling_percent": 13, "modes": 1, "harmonic_per_cm": {"r²SCAN+rVV10": 356, "rev-vdW-DF2": 348, "PBEsol": 359}, "harmonic_with_D_per_cm": 348, "bond_Å": {"r²SCAN+rVV10": 2.33, "rev-vdW-DF2": 2.336, "PBEsol": 2.31}, "force_constant_eV_per_Å2": 8.9}], "strongest_left_out_for_their_coupling": ["skeletal bend at Mo on three Cl and two O", "skeletal bend at Si on four O", "symmetric Mo–O stretch of O on Mo and Si", "torsion of OH on Si"], "agreement": "rev-vdW-DF2's wavenumbers lie a mean 3.1% below r²SCAN+rVV10's, and it agrees on the order of 11 of 11 pairs of bands 20 to 200 cm⁻¹ apart. PBEsol's wavenumbers lie a mean 2.5% below r²SCAN+rVV10's, and it agrees on the order of 11 of 11 pairs of bands 20 to 200 cm⁻¹ apart.", "positions_Å": "Si72 8.58 5.81 13.25; Si74 7.37 1.84 13.58; Si79 11.31 6.53 13.65; O94 7.39 6.00 14.38; O95 9.16 4.29 13.39; H96 9.92 4.22 13.99; O97 7.18 2.75 14.93; O98 11.55 5.22 14.60; H99 11.35 5.30 15.54; Mo100 6.86 4.51 15.32; Cl101 5.69 4.87 17.20; Cl102 8.87 4.59 16.59; Cl103 4.89 4.47 14.09"}, "after_the_step": {"moving_atoms": "MoSi₃HO₄Cl₂", "modes_given": "8 of 33", "bands": [{"assignment": "O–H stretch of hydrogen-bonded OH on Si", "at": "O98", "modes": 1, "harmonic_per_cm": {"r²SCAN+rVV10": 3654, "rev-vdW-DF2": 3469, "PBEsol": 3376}, "with_anharmonicity_per_cm": 3448, "harmonic_with_D_per_cm": 2659, "bond_Å": {"r²SCAN+rVV10": 0.97, "rev-vdW-DF2": 0.984, "PBEsol": 0.991}, "force_constant_eV_per_Å2": 45.3, "hydrogen_bond": "1.99 Å from H to O"}, {"assignment": "symmetric Si–O stretch of O on Mo and Si", "at": "O94 O95", "share_percent": 33, "mixed_with": "Si–O stretch of O on Mo and Si (21%); Mo–O stretch of O on Mo and Si (17%)", "modes": 1, "harmonic_per_cm": {"r²SCAN+rVV10": 972, "rev-vdW-DF2": 946}, "bond_Å": {"r²SCAN+rVV10": 1.635, "rev-vdW-DF2": 1.648, "PBEsol": 1.648}, "force_constant_eV_per_Å2": 23.7}, {"assignment": "Si–O stretch of O on Mo and Si", "at": "O95 O97", "share_percent": 43, "mixed_with": "Si–O stretch of OH on Si (29%)", "modes": 2, "harmonic_per_cm": {"r²SCAN+rVV10": 944, "rev-vdW-DF2": 912, "PBEsol": 921}, "range_per_cm": [941, 950], "harmonic_with_D_per_cm": 946, "bond_Å": {"r²SCAN+rVV10": 1.634, "rev-vdW-DF2": 1.647, "PBEsol": 1.647}, "force_constant_eV_per_Å2": 22.7}, {"assignment": "antisymmetric Si–O stretch of O on Mo and Si", "at": "O94", "share_percent": 79, "modes": 1, "harmonic_per_cm": {"r²SCAN+rVV10": 815, "rev-vdW-DF2": 785, "PBEsol": 799}, "harmonic_with_D_per_cm": 829, "normal_intensity_km_per_mol": {"r²SCAN+rVV10": 2.0, "rev-vdW-DF2": 1.4, "PBEsol": 1.7}, "bond_Å": {"r²SCAN+rVV10": 1.671, "rev-vdW-DF2": 1.685, "PBEsol": 1.68}, "force_constant_eV_per_Å2": 18.5}, {"assignment": "Mo–Cl stretch of Cl on Mo", "at": "Cl102", "share_percent": 77, "coupling_percent": 6, "modes": 1, "harmonic_per_cm": {"r²SCAN+rVV10": 427, "rev-vdW-DF2": 419, "PBEsol": 429}, "harmonic_with_D_per_cm": 436, "bond_Å": {"r²SCAN+rVV10": 2.244, "rev-vdW-DF2": 2.248, "PBEsol": 2.233}, "force_constant_eV_per_Å2": 16.0}, {"assignment": "antisymmetric Mo–Cl stretch of Cl on Mo", "at": "Cl103", "share_percent": 79, "coupling_percent": 18, "modes": 1, "harmonic_per_cm": {"r²SCAN+rVV10": 405, "rev-vdW-DF2": 396, "PBEsol": 404}, "harmonic_with_D_per_cm": 406, "bond_Å": {"r²SCAN+rVV10": 2.27, "rev-vdW-DF2": 2.274, "PBEsol": 2.259}, "force_constant_eV_per_Å2": 13.5}], "strongest_left_out_for_their_coupling": ["Mo–O stretch of O on Mo and Si", "torsion of OH on Si", "skeletal bend at Si on Mo and four O", "symmetric Mo–Cl stretch of Cl on Mo"], "agreement": "rev-vdW-DF2's wavenumbers lie a mean 2.8% below r²SCAN+rVV10's, and it agrees on the order of 7 of 7 pairs of bands 20 to 200 cm⁻¹ apart. PBEsol's wavenumbers lie a mean 1.7% below r²SCAN+rVV10's, and it agrees on the order of 4 of 4 pairs of bands 20 to 200 cm⁻¹ apart.", "positions_Å": "Si72 8.50 5.87 13.31; Si74 7.35 1.86 13.55; Si79 11.26 6.54 13.62; O94 7.28 6.10 14.43; O95 8.94 4.42 13.89; H96 10.79 4.66 14.60; O97 7.11 2.79 14.90; O98 11.51 5.30 14.62; Mo100 7.50 4.50 15.37; Cl102 9.09 4.60 16.95; Cl103 5.76 4.89 16.78"}, "difference_spectrum": {"about": "r²SCAN+rVV10's harmonic spectrum of the moving groups alone, after the step less before, for a field along the normal, with Gaussian lines 20 cm⁻¹ wide at half height. These are its largest peaks above 1100 cm⁻¹ that come from the bands given, each as the km/mol of one line of the same height. A band that only shifts makes a loss beside a gain, though one of the two can be too low or too weak to be listed. Gases aren't included. Nor are any groups that were held, whose intensities can change by as much or more, as an adsorbate screens or turns them.", "peaks": [{"per_cm": 3775, "mostly": "O–H stretch of weakly hydrogen-bonded OH on Si"}, {"per_cm": 3654, "mostly": "O–H stretch of hydrogen-bonded OH on Si"}, {"per_cm": 3620, "mostly": "O–H stretch of hydrogen-bonded OH on Si"}], "held_groups": "By PBEsol's forces in fields of ±0.1 V/Å, and with each bond as a local mode, the held bonds' stretches' summed normal intensity goes from 69 to 64 km/mol for 2 O–H."}, "notes": ["The runs before the step had spin. They started from the moments of our DFT code's search for the lowest electronic state, and r²SCAN+rVV10's held the total moment at 1 μB. No other state was tried in VASP.", "The runs after the step had spin. They started from the moments of our DFT code's search for the lowest electronic state, and r²SCAN+rVV10's held the total moment at 1 μB. No other state was tried in VASP.", "Each run's warm-up is at the atoms' fixed density, where VASP warns that the stress and forces aren't correct. Those forces aren't used."], "notes_on_the_results": {"doubts": ["r²SCAN+rVV10's force constants before the step are noisy, as two that should be equal differ by 0.7 eV/Å²."]}, "run_times": ["r²SCAN+rVV10 relaxation in VASP, after a rough warm-up in PBEsol, 2 runs (101 to 103 atoms): 1,978 to 3,386 s each on 32 vCPUs (AMD EPYC).", "r²SCAN+rVV10 force constants and dipole derivatives by finite differences in VASP, after a rough warm-up in PBEsol, 11 runs (101 to 103 atoms): 2,388 to 10,164 s each on 32 vCPUs (AMD EPYC).", "rev-vdW-DF2 relaxation in VASP, after a rough warm-up in PBEsol, 2 runs (101 to 103 atoms): 2,760 to 4,316 s each on 16 vCPUs (AMD EPYC).", "rev-vdW-DF2 force constants and dipole derivatives by finite differences in VASP, after a rough warm-up in PBEsol, 10 runs (101 to 103 atoms): 1,934 to 14,283 s each on 16 vCPUs (AMD EPYC, Intel Xeon).", "PBEsol relaxation in VASP, after a rough warm-up in PBEsol, 2 runs (101 to 103 atoms): 2,005 to 2,417 s each on 16 vCPUs (AMD EPYC, Intel Xeon).", "PBEsol force constants and dipole derivatives by finite differences in VASP, after a rough warm-up in PBEsol, 10 runs (101 to 103 atoms): 1,383 to 7,144 s each on 16 vCPUs (AMD EPYC, Intel Xeon).", "PBEsol forces in two fields along the normal in VASP, after a rough warm-up in PBEsol, 2 runs (101 to 103 atoms): 808 to 946 s each on 16 vCPUs (AMD EPYC)."]}